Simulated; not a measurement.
{"material": "amorphous Sn₄₇Zn₃₀Zr₂₃ oxide", "nominal_atomic_percent": {"O": 62.96, "Sn": 17.41, "Zn": 11.11, "Zr": 8.52}, "how_its_cells_were_made": "The learned potential PET-MAD-S 1.6 cooled 6 melts of about 99 atoms (starting temperature 3800 to 4300 K) at 84 to 94 K/ps, with its pressure corrected to DFT's, to 45% of their starting temperature, and then to 300 K in a few ps. VASP, in r²SCAN+rVV10 without spin, then relaxed each glass's atoms and volume at 0 K. Springs kept the hot anions from pairing. So fast a quench leaves more disorder than a real glass has, and the composition may really crystallise or unmix.", "cell": "Number 5 of 6. One cell's values scatter about the glass's.", "atoms_in_the_cell": {"O": 61, "Sn": 17, "Zn": 11, "Zr": 8}, "structure": {"method": "A learned potential's quench, last relaxed in r²SCAN+rVV10 by our DFT code.", "cubic_cell_side_angstrom": 10.545, "positions_angstrom": {"O": [[10.02, 1.44, 8.87], [10.25, 7.01, 6.44], [6.71, 4.27, 4.8], [5.76, 6.24, 10.22], [8.08, 2.66, 10.26], [4.69, 9.07, 4.03], [10.15, 9.04, 3.08], [2.82, 1.64, 1.47], [10.12, 9.92, 5.47], [4.4, 4.09, 6.65], [4.91, 6.33, 4.64], [7.62, 10.24, 0.43], [0.65, 6.2, 1.11], [7.59, 9.85, 3.36], [8.08, 8.77, 6.59], [1.28, 3.58, 4.88], [3.12, 1.21, 4.49], [0.4, 8.89, 0.48], [5.86, 2.23, 0.97], [7.49, 0.23, 8.22], [4.77, 1.07, 9.28], [0.73, 1.08, 3.69], [2.82, 8.34, 8.02], [8.71, 1.46, 5.12], [2.75, 2.85, 9.12], [2.53, 5.84, 9.04], [3.52, 4.0, 3.66], [8.23, 5.08, 9.47], [5.64, 1.61, 6.42], [2.17, 9.03, 5.27], [3.14, 8.0, 0.25], [5.4, 3.57, 9.28], [0.14, 6.7, 3.76], [3.58, 4.45, 0.96], [10.35, 0.94, 0.99], [8.05, 7.01, 1.5], [4.81, 9.48, 6.55], [0.44, 1.54, 6.57], [7.81, 7.02, 4.3], [8.65, 4.56, 1.55], [0.78, 3.51, 2.2], [0.04, 4.25, 7.38], [5.85, 1.38, 3.78], [4.89, 6.84, 7.27], [5.36, 9.84, 1.34], [2.93, 0.92, 7.12], [2.92, 6.98, 2.87], [2.25, 9.58, 2.4], [8.22, 7.8, 9.64], [7.63, 5.84, 7.04], [6.14, 4.74, 2.13], [5.5, 7.33, 2.09], [2.36, 6.24, 6.01], [0.02, 3.97, 10.26], [10.53, 6.8, 9.01], [9.28, 4.25, 4.24], [2.05, 10.45, 9.57], [5.44, 8.68, 9.26], [8.43, 2.71, 7.1], [10.16, 9.44, 8.35], [8.42, 1.77, 2.46]], "Sn": [[9.3, 3.43, 8.75], [9.38, 0.31, 3.58], [9.98, 3.17, 5.77], [4.36, 5.51, 2.65], [6.67, 0.69, 2.08], [2.19, 2.53, 3.25], [8.8, 7.28, 7.8], [1.21, 8.48, 9.2], [1.56, 0.13, 0.92], [4.05, 2.6, 0.13], [1.55, 0.3, 5.47], [5.9, 5.43, 6.23], [4.33, 2.42, 7.74], [3.97, 8.64, 2.07], [4.81, 0.32, 5.09], [9.66, 2.83, 1.2], [4.14, 7.01, 9.19]], "Zn": [[6.74, 1.17, 9.71], [6.47, 8.23, 3.71], [0.46, 4.89, 3.51], [2.93, 4.52, 5.47], [3.85, 10.05, 8.44], [6.43, 9.23, 7.62], [1.41, 1.54, 8.45], [1.18, 5.84, 7.5], [9.35, 10.34, 10.07], [6.96, 2.41, 5.18], [1.83, 4.88, 0.01]], "Zr": [[9.37, 6.2, 0.22], [6.68, 8.21, 0.38], [3.61, 7.75, 5.77], [7.76, 5.25, 3.32], [6.63, 4.38, 0.1], [9.54, 7.99, 4.89], [9.13, 0.39, 7.14], [1.02, 7.77, 2.29]]}}, "density": {"method": "The volume that VASP's r²SCAN+rVV10 gave after the learned potential's quench.", "known_error": "It was 4% from the measured density (root mean square) in 45 oxide glasses and dense films.", "g_per_cm3": 6.29}, "thermal_conductivity": {"method": "Calculated by the harmonic theory of Allen and Feldman, in r²SCAN+rVV10 without spin, by our plane-wave PAW DFT code. That relaxed the cell's atoms again at its volume, to 0.003 eV/Å, and found its force constants by perturbation theory, at 500 eV and Γ. They were interpolated to 4×4×4 wavevectors, with the long-ranged forces of the Born charges. A mode's diffusivity sums its couplings to the others by the heat flux, and we gave that sum's delta function a Gaussian's standard deviation of 1.1 meV, which is four spacings of the lower half of the modes. The modes have Bose–Einstein statistics, and the structure is frozen at every temperature. Anharmonicity, the long free paths of sound waves, any electrons' heat and a film's interfaces are left out.", "known_error": "It usually reads low, and it failed its check on films. For about 55 bulk oxide glasses at room temperature, it gave a median 0.8 of the measured value, and 0.65 to 1.1 for eight in ten. About a quarter of those were measured as diffusivities, which we multiplied by our own heat capacities. For 19 oxide and nitride films the median was 0.8 too, but that range was 0.5 to 1.6, and it predicted the changes between one laboratory's films no better than assuming none. In–Zn and In–Ga–Zn oxides read 0.45 to 0.75, and no oxide of Hf or Zr could be checked. Other temperatures are nearly unchecked, and the cold values can be much lower still, as Si₃N₄'s was at 100 K.", "at_300_k_w_per_m_k": 0.924, "along_x_y_and_z_at_300_k_w_per_m_k": [0.926, 0.881, 0.964], "by_temperature_w_per_m_k": {"100 K": 0.488, "150 K": 0.662, "200 K": 0.782, "250 K": 0.866, "300 K": 0.924, "400 K": 0.994, "500 K": 1.03, "600 K": 1.06}}, "dielectric_response": {"method": "Perturbation theory in r²SCAN+rVV10 by our DFT code, on a shifted 2×2×2 mesh, with the ions' part from the harmonic modes at Γ. One soft mode can dominate that part in a cell.", "known_error": "These weren't themselves checked against measurements. In 356 oxide cells both constants were a median 2% above those of a method in VASP, whose static constant erred by about 25% against measured oxides. That one was 1.6 to 1.8 times too high for five of nine films with much La or Zr, and only 0.4 to 0.6 of the four highest measured constants, those of Nb₂O₅, SrTa₂O₆, LaLuO₃ and a bismuth borate.", "electronic_dielectric_constant": 4.41, "static_dielectric_constant": 19.5, "mean_born_charges_e": {"O": -2.22, "Sn": 4.15, "Zn": 2.28, "Zr": 4.97}}, "run_times": ["r²SCAN+rVV10 relaxation, perturbation theory with a field and Allen–Feldman sums in our DFT code (97 atoms): 611 s on 16 vCPUs (AMD EPYC)."]}